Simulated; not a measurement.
{"material": "HfOsP", "space_group": "P-62m (189)", "method": "Plane-wave PAW DFT in our DFT code, on a perfect, fully ordered crystal, which may really be disordered, or stable only at another pressure or temperature. The main method, r²SCAN, relaxed it at 0 K within its space group, and searched its primitive cell for a lower electronic or magnetic state. Its Fermi surface is in r²SCAN, PBEsol, LAK (the meta-GGA of Lebeda, Aschebrock and Kümmel), HSE06 and r²SCAN with spin–orbit coupling, all from that structure and any moments, with no further search. Spin–orbit coupling is left out unless it's named. The interpolated bands were cut into sheets at a row of energies, for a thermal mean at 295 K, and Chambers's formula was summed over the electrons' semiclassical orbits on them, without magnetic breakdown. Except in any section on phonons, the scattering isn't calculated. Every state is assumed to have either the same mean free path λ or the same relaxation time, whose size then cancels from the weak-field Hall coefficient. In r²SCAN with spin–orbit coupling the sheets are the program's coarser ones, since the run with the usual ones failed. The Hall tensors for assumed scattering in r²SCAN with spin–orbit coupling, at 295 K, and any bands' parts of them, come instead from further runs, in which our own code summed the weak-field limit of Chambers's formula over the sheets' triangles, with no orbits. Those sheets were cut at the usual accuracy.", "definitions": "The Hall tensor R is that of E = (R B) × J, and is negative for electrons. Its mean is a third of its trace. The Hall density is 1/|eR|, from that mean, and counts the carriers only for a single round pocket. ρλ is the resistivity times an equal path, and its mean is that of the mean conductivity. The Hall mobility is the size of the mean R over the mean resistivity, so in an anisotropic metal it mixes directions. It's left out where the anisotropy is extreme, or puts it above the mobility for every choice of axes. The ballistic conductance is per area of the named plane. x lies along a, y in the plane of a and b, and z at right angles to both.", "tests": "Our tests, as shares of a Hall tensor's largest component (or of 0.5e-10 m³/C, if that is more), for assumed scattering: in the main method, finer meshes and sheets moved about 4,000 metals' tensors at 0 K by a median 0.3%, about one in 100 by over 10%, and the worst by 56%. Our own sum over the triangles stands in for the orbits where the usual sheets failed, where ρλ differs over tenfold between directions, or where the tensors at 0 and 295 K lie very far apart. In PBEsol, VASP with BoltzTraP2 repeated 131 cells of up to 8 atoms within a median 2.5% for equal paths and 5% for equal times, though a tenth were over about 20% off, and the worst 73%. The finer settings moved the mean transverse magnetoresistance at 100 T nm by a median 0.3% of itself and up to 20%, where it's over 0.001%. HSE06's k-mesh is twice as coarse as the others', and neither it nor the phonons' meshes were tested.", "lab_check": "Our Hall coefficients missed their lab check, which was fixed beforehand for equal paths. In 15 nonmagnetic compounds at room temperature, two of them silicides and none an aluminide, the main method's differed from the measured ones by a median 59%, with one sign wrong, and 5 of 14 elements' signs were wrong too. For equal times the compounds' differed by 57%, with no sign wrong. With the phonons' own scattering they differed by 39%, with no sign wrong, in the 14 that gave a value. Most of the measurements are of films or were read off figures, and three doubtful ones were left out. Other studies of three of our worst misses, which we looked for only afterwards, differ from those used by up to tenfold and lie nearer to ours, so these figures may overstate our errors up to twofold.", "series": ["Crystals in P-62m with 3 Os, 1+2 P and 3 X in the primitive cell: Hall coefficients", "Crystals in P-62m with 3 Hf, 1+2 P and 3 X in the primitive cell: Hall coefficients", "Crystals in P-62m with 3 Hf, 3 Os and 1+2 X in the primitive cell: Hall coefficients"], "doubts": ["Some of these results are doubtful; see the notes after them."], "with_the_phonons'_scattering": "Its phonons weren't calculated, so its stability is unchecked too.", "Hall_coefficient_at_295_K_for_assumed_scattering_1e-10_m3_C": {"r²SCAN": {"equal_mean_free_paths": {"field along a": 1.07, "field along c": 15.8, "mean": 5.99}, "equal_relaxation_times": {"field along a": -0.445, "field along c": 15.2, "mean": 4.76}}, "PBEsol": {"equal_mean_free_paths": {"field along a": 0.949, "field along c": 14.5, "mean": 5.46}, "equal_relaxation_times": {"field along a": -0.914, "field along c": 15.9, "mean": 4.69}}, "LAK": {"equal_mean_free_paths": {"field along a": 0.97, "field along c": 16.2, "mean": 6.05}, "equal_relaxation_times": {"field along a": -0.317, "field along c": 15.0, "mean": 4.8}}, "HSE06": {"equal_mean_free_paths": {"field along a": 0.325, "field along c": 18.0, "mean": 6.23}, "equal_relaxation_times": {"field along a": 0.349, "field along c": 16.1, "mean": 5.59}}, "r²SCAN with spin–orbit coupling": {"equal_mean_free_paths": {"field along a": -0.919, "field along c": 10.7, "mean": 2.95}, "equal_relaxation_times": {"field along a": -1.67, "field along c": 15.1, "mean": 3.93}}}, "its_mean_for_equal_paths": {"sign": "All 5 methods with a value have it positive, though they share that assumption.", "range_across_methods_1e-10_m3_C": 3.28, "as_percent_of_their_mean_size": 61.0}, "from_that_mean": {"r²SCAN": {"sign": "as of holes", "Hall_density_1e22_per_cm3": 1.04, "Hall_density_per_atom": 0.157, "Hall_mobility_for_each_nm_of_path_cm2_V_s": 3.77}, "PBEsol": {"sign": "as of holes", "Hall_density_1e22_per_cm3": 1.14, "Hall_density_per_atom": 0.172, "Hall_mobility_for_each_nm_of_path_cm2_V_s": 3.49}, "LAK": {"sign": "as of holes", "Hall_density_1e22_per_cm3": 1.03, "Hall_density_per_atom": 0.155, "Hall_mobility_for_each_nm_of_path_cm2_V_s": 3.7}, "HSE06": {"sign": "as of holes", "Hall_density_1e22_per_cm3": 1.0, "Hall_density_per_atom": 0.151, "Hall_mobility_for_each_nm_of_path_cm2_V_s": 3.53}, "r²SCAN with spin–orbit coupling": {"sign": "as of holes", "Hall_density_1e22_per_cm3": 2.11, "Hall_density_per_atom": 0.318, "Hall_mobility_for_each_nm_of_path_cm2_V_s": 1.56}}, "by_band_in_r²SCAN_for_equal_paths": {"about": "The bands near the Fermi level, upwards in energy, but for those with next to no part. Two that a screw axis sticks together on a face of the zone count as one.", "bands": [{"percent_of_the_conductivity": 1.2, "part_of_the_mean_Hall_coefficient_1e-10_m3_C": 1.04}, {"percent_of_the_conductivity": 38.1, "part_of_the_mean_Hall_coefficient_1e-10_m3_C": 6.32}, {"percent_of_the_conductivity": 51.7, "part_of_the_mean_Hall_coefficient_1e-10_m3_C": 0.168}, {"percent_of_the_conductivity": 9.1, "part_of_the_mean_Hall_coefficient_1e-10_m3_C": -1.53}]}, "magnetoresistance": {"about": "The rise of the resistivity in a field, in % and to no finer than 0.001, for equal paths. It depends only on the field times the path. A mean is over fields and currents along x, y and z. These values have no lab check.", "transverse_mean": {"r²SCAN": {"100 T nm": 2.6, "1000 T nm": 61.0}, "PBEsol": {"100 T nm": 2.5, "1000 T nm": 61.0}, "LAK": {"100 T nm": 2.6, "1000 T nm": 58.0}, "HSE06": {"100 T nm": 2.4, "1000 T nm": 45.0}, "r²SCAN with spin–orbit coupling": {"100 T nm": 2.2, "1000 T nm": 50.0}}, "longitudinal_mean": {"r²SCAN": {"100 T nm": 1.3, "1000 T nm": 28.0}, "PBEsol": {"100 T nm": 1.3, "1000 T nm": 28.0}, "LAK": {"100 T nm": 1.3, "1000 T nm": 26.0}, "HSE06": {"100 T nm": 1.1, "1000 T nm": 22.0}, "r²SCAN with spin–orbit coupling": {"100 T nm": 1.0, "1000 T nm": 21.0}}, "in_r²SCAN_at_100_T_nm": {"field along x": {"current along x": 1.9, "current along y": 4.1, "current along z": 1.3}, "field along y": {"current along x": 4.1, "current along y": 2.0, "current along z": 1.3}, "field along z": {"current along x": 2.5, "current along y": 2.5, "current along z": 0.22}}}, "Fermi_surface": {"r²SCAN": {"rho_lambda_1e-16_ohm_m2": {"along a": 30.5, "along c": 8.13, "mean": 15.9}, "mean_speed_1e5_m_s": 3.39, "ballistic_conductance_1e15_S_m2": {"(0001)": 0.714, "(10-10)": 0.296, "(11-20)": 0.294, "(10-11)": 0.617}}, "PBEsol": {"rho_lambda_1e-16_ohm_m2": {"along a": 31.6, "along c": 7.8, "mean": 15.7}, "mean_speed_1e5_m_s": 3.25, "ballistic_conductance_1e15_S_m2": {"(0001)": 0.741, "(10-10)": 0.293, "(11-20)": 0.29, "(10-11)": 0.634}}, "LAK": {"rho_lambda_1e-16_ohm_m2": {"along a": 30.0, "along c": 8.57, "mean": 16.4}, "mean_speed_1e5_m_s": 3.55, "ballistic_conductance_1e15_S_m2": {"(0001)": 0.681, "(10-10)": 0.295, "(11-20)": 0.293, "(10-11)": 0.593}}, "HSE06": {"rho_lambda_1e-16_ohm_m2": {"along a": 28.4, "along c": 10.0, "mean": 17.6}, "mean_speed_1e5_m_s": 3.88, "ballistic_conductance_1e15_S_m2": {"(0001)": 0.595, "(10-10)": 0.297, "(11-20)": 0.294, "(10-11)": 0.53}}, "r²SCAN with spin–orbit coupling": {"rho_lambda_1e-16_ohm_m2": {"along a": 35.7, "along c": 9.74, "mean": 18.9}, "mean_speed_1e5_m_s": 3.52, "ballistic_conductance_1e15_S_m2": {"(0001)": 0.594, "(10-10)": 0.249, "(11-20)": 0.243, "(10-11)": 0.517}}}, "at_0_K": {"Hall_coefficient_1e-10_m3_C": {"r²SCAN": {"equal_mean_free_paths": {"field along a": 2.44, "field along c": 7.42, "mean": 4.1}, "equal_relaxation_times": {"field along a": 0.517, "field along c": 13.7, "mean": 4.91}}}, "largest_change_of_a_component_with_finer_meshes_and_sheets_in_r²SCAN": {"equal_mean_free_paths": {"1e-10_m3_C": 0.019, "percent_of_the_largest_component": 0.3}, "equal_relaxation_times": {"1e-10_m3_C": 0.027, "percent_of_the_largest_component": 0.2}}}, "copper_calculated_likewise": {"Hall_coefficient_at_295_K_1e-10_m3_C": {"with_the_phonons'_scattering": {"r²SCAN": -0.399, "PBEsol": -0.389, "RPBE": -0.477}, "equal_mean_free_paths": {"r²SCAN": -0.357, "PBEsol": -0.358, "LAK": -0.35, "HSE06": -0.375}, "equal_relaxation_times": {"r²SCAN": -0.452, "PBEsol": -0.453, "LAK": -0.444, "HSE06": -0.472}}, "transverse_magnetoresistance_at_100_T_nm_percent": {"r²SCAN": 0.027, "PBEsol": 0.027, "LAK": 0.027, "HSE06": 0.028}}, "structure_in_r²SCAN": {"conventional_cell": {"lengths_A": [6.3829, 6.3829, 3.8337], "angles_deg": [90.0, 90.0, 120.0]}, "primitive_vectors_A": [[6.3829, 0.0, 0.0], [-3.1914, 5.5278, 0.0], [0.0, 0.0, 3.8337]], "fractional_sites": [["Hf", 0.417, 0.0, 0.0], ["Hf", 0.0, 0.417, 0.0], ["Hf", 0.583, 0.583, 0.0], ["Os", 0.7518, 0.0, 0.5], ["Os", 0.0, 0.7518, 0.5], ["Os", 0.2482, 0.2482, 0.5], ["P", 0.0, 0.0, 0.0], ["P", 0.3333, 0.6667, 0.5], ["P", 0.6667, 0.3333, 0.5]]}, "notes_on_the_results": {"doubts": ["In HSE06 the program warned of a possible lower state, with a gap or unpaired spins, though true metals can get that warning too. None was searched for.", "For a field along at least one axis, the Hall coefficient's sign depends on the scattering.", "In r²SCAN its ρλ differs 3.8-fold between directions, so a polycrystal's Hall coefficient can lie far from this mean."]}, "run_times": ["r²SCAN relaxation of the crystal, with a search for lower electronic states, in our DFT code (9 atoms): 194 s on 32 vCPUs (Intel Xeon).", "r²SCAN Fermi sheets at 295 K, with their orbits in a magnetic field, in our DFT code (9 atoms): 359 s on 16 vCPUs (Intel Xeon).", "r²SCAN Fermi sheets at 0 K, with their orbits in a magnetic field, in our DFT code, 2 runs (9 atoms): 52 to 76 s each on 16 vCPUs (Intel Xeon).", "PBEsol Fermi sheets at 295 K, with their orbits in a magnetic field, in our DFT code (9 atoms): 318 s on 16 vCPUs (Intel Xeon).", "LAK Fermi sheets at 295 K, with their orbits in a magnetic field, in our DFT code (9 atoms): 244 s on 16 vCPUs (Intel Xeon).", "HSE06 Fermi sheets at 295 K, with their orbits in a magnetic field, in our DFT code (9 atoms): 248 s on 16 vCPUs (AMD EPYC).", "r²SCAN with spin–orbit coupling Fermi sheets at 295 K, with their orbits in a magnetic field, in our DFT code, in which at least one calculation stopped for want of memory: 258 s on 16 vCPUs (Intel Xeon).", "r²SCAN with spin–orbit coupling Fermi sheets at 295 K, with their orbits in a magnetic field, in our DFT code (9 atoms): 241 s on 16 vCPUs (Intel Xeon).", "r²SCAN with spin–orbit coupling Fermi sheets at 295 K, for the sum over their triangles, in our DFT code (9 atoms): 924 s on 16 vCPUs (Intel Xeon)."]}